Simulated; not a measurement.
{"formula": "RbLiMgO2", "space_group": "C2/m", "property": "spin–orbit splittings at the band edges", "method": {"name": "r²SCAN with spin–orbit coupling", "program": "dft", "known_error": "In our tests on 11 semiconductors with no atom heavier than tellurium, r²SCAN's split-off energies were typically 5% under the measured ones (in Carrier and Wei, arXiv:cond-mat/0403409), while its gaps are usually too narrow, and its spin splittings have had only one test against measurement (Sakano et al., arXiv:1205.3005)."}, "notes": ["The bands, and so the gap, were made self-consistent with spin–orbit coupling, with no atom moved.", "The crystal has an inversion, which with time reversal keeps every level twofold, so no band's spins are split.", "Coordinates of k are in the reciprocal axes of the conventional cell.", "The remaining notes are on the crystal's structure and ground state.", "The gap in r²SCAN is typically 20 to 30% too narrow, by our tests."], "values": {"r²SCAN_gap_without_the_coupling_eV": 4.1, "r²SCAN_gap_with_the_coupling_eV": 4.1, "valence_top_at": "near k = (0, 0.33, 0.5)", "conduction_bottom_at": "Γ", "valence_spin_splitting_meV": 0, "valence_spin_splitting_coefficient_α_eV_Å": 0, "conduction_spin_splitting_meV": 0, "conduction_spin_splitting_coefficient_α_eV_Å": 0}, "structure": {"cell": {"a": 10.89, "b": 3.391, "c": 8.485, "beta": 117.55}, "sites": [["Rb", "4i", 0.1648, 1, 0.1322], ["Li", "4i", 0.3339, 1, 0.5468], ["Mg", "4i", 0.0344, 1, 0.6714], ["O", "4i", 0.1524, 1, 0.5497], ["O", "4i", 0.4685, 1, 0.2113]], "relaxed_in": "r²SCAN", "starting_structure": "a calculated one from the Open Quantum Materials Database"}, "ground_state": {"method": "r²SCAN", "program": "dft", "energy_above_hull_meV_per_atom": 3, "magnetic_order": "none"}, "notes_on_the_results": {"notes": ["Without the coupling, neither edge is a threefold level that lies clear of the other bands, so no split-off energy is given.", "The remaining notes are on the crystal's structure and ground state.", "The crystal's relaxation began in space group P-1 with 10 atoms in the primitive cell, and ended within 0.03 Å of the higher symmetry of space group C2/m."]}, "run_times": {"this_property": ["r²SCAN+SOC single point with band energies (10 atoms, 80 k-points, with a search for the band edges over many further k-points): 10 s on 16 vCPUs (AMD EPYC)."]}}